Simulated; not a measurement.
{"reaction": "ZrCl3(NHtBu) → ZrCl3(NH2) + Me2C=CH2", "what": "Loss of an alkene from NHtBu in (tert-butylamido)trichlorozirconium, in the gas", "ligands": {"NHtBu": "tert-butylamido", "NH2": "amido"}, "about": "Each species is calculated as one uncharged molecule in vacuum, in its lowest form found, whatever its form in a real solid, liquid or vapour. Molecules are chosen to fill series, and some have never been made.", "series": ["Loss of an alkene from NHtBu in MCl3(NHtBu), in the gas", "Loss of an alkene from X in ZrCl3X, in the gas", "Loss of an alkene from NHtBu in Zr(NHtBu)Z3, in the gas"], "method": {"program": "The DFT code, in Gaussian basis sets, with all electrons and scalar relativity (X2C).", "structures": "Shapes, conformers and spins were searched with the learned potential OrbMol-v2. The lowest few of each spin were then relaxed in PBE0-D3(BJ), which also gave the harmonic vibrations. That used x2c-TZVPPall on C and H, and the energies' basis on other atoms.", "energies": "Single points on those structures, each with a search for lower electronic states, in x2c-TZVPPall (quadruple zeta from K on) with added diffuse functions, and with no counterpoise correction. Open shells are unrestricted, and so is a singlet where that lowers it. Each species has the spin that is lowest in ωB97M-V, which is the main method. ωB97M(2) is a double hybrid.", "CCSD(T)": "On restricted Hartree–Fock orbitals, in x2c-TZVPPall, plus MP2's change on going to x2c-QZVPPall with added diffuse functions. Hf to Hg instead have cc-pwCVTZ-PP and cc-pwCVQZ-PP, with core potentials. The valence is correlated, with any shells just under it, and the rest is frozen. It isn't extrapolated to a complete basis.", "thermal_terms": "An ideal gas at 1 bar, of rigid rotors with PBE0-D3(BJ)'s unscaled harmonic vibrations. The entropy of modes under about 100 cm⁻¹ is damped by Grimme's formula. Only one conformer counts, so entropies and free energies of floppy molecules are rough. All the methods share these terms, and the spin–orbit shift.", "charges_and_bond_orders": "Intrinsic charges and spin populations come from the DFT code's own form of intrinsic atomic orbitals, and bond orders are Wiberg–Mayer indices in similar orbitals.", "spin_orbit_coupling": "Its shift is that of self-consistent two-component PBE0, in a triple-zeta basis with spin–orbit core potentials on heavy atoms. A light degenerate radical has its first-order lowering instead, and a free F, Cl or Br atom has its hydride's shift plus that lowering (an atom's from the DFT code's built-in PBE atom)."}, "check_against_measurements": "This kind of step is unchecked, as the check had no such case. On 16 measured enthalpies of reductive elimination (of H2, CH4, SiH4 or a halogen, mostly from groups 13 and 14), ωB97M-V is off by a mean of 11 kJ/mol (3.7%), and passes the marks that were set beforehand.", "check_of_the_search": "Of 139 random reactions that were searched again, with 2.5 times the effort and other random starts, 0 of 263 species and 2 of 32 saddles came out over 4 kJ/mol lower. The largest fall in a barrier was 41 kJ/mol (13%). The reaction enthalpies moved by a mean of 0.1 kJ/mol (0.04%). That leaves out 1 whose repeat hadn't ended.", "products_less_reactants": {"enthalpy_at_298_K_kJ_per_mol": {"ωB97M-V": 76.9, "PBE0-D3(BJ)": 84.9, "r²SCAN-D4": 77.0, "ωB97M(2)": 83.5, "CCSD(T)": 81.8}, "agreement": "The 5 values agree on its sign. They span 8 kJ/mol, or 10% of ωB97M-V's.", "its_parts_kJ_per_mol": {"ωB97M-V electronic energy": 88.2, "spin–orbit shift": 0.0, "PBE0-D3(BJ) zero-point energy": -14.6, "heating to 298 K": 3.3}, "PBE0-D3(BJ)_entropy_at_298_K_J_per_mol_K": 196, "ωB97M-V_Gibbs_energy_at_1_bar_kJ_per_mol": {"298 K": 18, "500 K": -23, "700 K": -65}, "D3(BJ)_dispersion's_part_of_PBE0's_value_kJ_per_mol": 20.0}, "barrier": {"path": "One step, in the reactant's spin, in which a hydrogen moves from the alkyl group's second carbon to the ligand's donor atom, whose bond to that group breaks. No other mechanism was searched, and one may be faster.", "search": "It's the lowest found in 16 tries with the learned potential OrbMol-v2, refined in PBE0-D3(BJ). It was followed downhill to both sides in PBE0-D3(BJ) too.", "check_against_measurements": "This kind of step is unchecked, as the check had no such case. A check on 9 measured activation energies (of β-hydride elimination from alkyls of B, Al and Ga, and of the decay of SiH4, Si2H6 and GeH4) missed its marks, as only 5 gave a saddle in PBE0. With ωB97M-V added for such saddles, 9 of the same cases give one, and ωB97M-V is off by a mean of 10 kJ/mol (6.3%), and most on Si2H6, whose saddle lies under its products. Its changes between like molecules are 83% off, and too few are clear for a verdict.", "from_the_separate_reactants_to_the_saddle_without_tunnelling": {"enthalpy_at_298_K_kJ_per_mol": {"ωB97M-V": 256.3, "PBE0-D3(BJ)": 253.3, "r²SCAN-D4": 236.8, "ωB97M(2)": 259.9, "CCSD(T)": 265.6}, "agreement": "The 5 values agree on its sign. They span 29 kJ/mol, or 11% of ωB97M-V's.", "its_parts_kJ_per_mol": {"ωB97M-V electronic energy": 275.3, "spin–orbit shift": 0.0, "PBE0-D3(BJ) zero-point energy": -21.1, "heating to 298 K": 2.1}, "PBE0-D3(BJ)_entropy_at_298_K_J_per_mol_K": 20, "ωB97M-V_Gibbs_energy_at_1_bar_kJ_per_mol": {"298 K": 250, "500 K": 246, "700 K": 242}, "D3(BJ)_dispersion's_part_of_PBE0's_value_kJ_per_mol": -1.5}, "saddle_in_PBE0-D3(BJ)": {"imaginary_wavenumber_cm⁻¹": 770, "breaking": [{"bond": "C–H", "length_Å": 1.171, "order": 0.65}, {"bond": "N–C", "length_Å": 2.657, "order": 0.14}], "forming": [{"bond": "N–H", "length_Å": 1.803, "order": 0.13}], "moving_hydrogen's_intrinsic_charge_e": 0.29, "centre's_intrinsic_charge_e": 1.23, "atoms_Å": "Zr 0.000 0.000 0.000; Cl -1.597 0.138 -1.796; Cl 0.583 2.106 0.928; Cl 1.899 -1.250 -0.760; C -1.377 -4.128 1.388; C -1.793 -3.335 0.220; C -0.991 -3.419 -1.004; C -3.008 -2.601 0.241; N -0.848 -1.083 1.266; H -0.295 -4.146 1.503; H -1.709 -5.157 1.189; H -1.863 -3.801 2.305; H 0.079 -3.408 -0.802; H -1.232 -4.397 -1.449; H -1.255 -2.649 -1.727; H -2.432 -1.655 0.622; H -3.721 -2.870 1.016; H -3.431 -2.337 -0.723; H -1.009 -1.333 2.233"}}, "rates": {"method": "Transition-state theory for this one path, with no tunnelling or recrossing. It's capped where the step or its reverse would outrun the collisions of hard spheres 5 Å across. It's the forward rate alone, in the high-pressure limit, so a small molecule at a reactor's pressure can be far slower, and a surface far faster. The rates aren't checked against measurements, and an error of 10 kJ/mol changes one 8-fold at 300 °C. The methods share their entropies, whose error can be tenfold too, and isn't in the spread.", "200 °C": {"log10_of_the_rate_per_s": {"ωB97M-V": -14.3, "PBE0-D3(BJ)": -13.9, "r²SCAN-D4": -12.1, "ωB97M(2)": -14.7, "CCSD(T)": -15.3}, "spread_across_methods_in_powers_of_ten": 3.2, "in_ωB97M-V": {"set_by": "the saddle", "ΔH_kJ_per_mol": 257, "log10_of_the_prefactor_of_exp(−ΔH/RT)_per_s": 14.2}}, "300 °C": {"log10_of_the_rate_per_s": {"ωB97M-V": -9.2, "PBE0-D3(BJ)": -9.0, "r²SCAN-D4": -7.5, "ωB97M(2)": -9.6, "CCSD(T)": -10.1}, "spread_across_methods_in_powers_of_ten": 2.6, "in_ωB97M-V": {"set_by": "the saddle", "ΔH_kJ_per_mol": 258, "log10_of_the_prefactor_of_exp(−ΔH/RT)_per_s": 14.3}}, "400 °C": {"log10_of_the_rate_per_s": {"ωB97M-V": -5.7, "PBE0-D3(BJ)": -5.4, "r²SCAN-D4": -4.2, "ωB97M(2)": -6.0, "CCSD(T)": -6.4}, "spread_across_methods_in_powers_of_ten": 2.2, "in_ωB97M-V": {"set_by": "the saddle", "ΔH_kJ_per_mol": 258, "log10_of_the_prefactor_of_exp(−ΔH/RT)_per_s": 14.3}}}, "species": [{"species": "ZrCl3(NHtBu)", "name": "(tert-butylamido)trichlorozirconium", "formula": "C4H10Cl3NZr", "spin": "singlet", "starts_relaxed": {"by the learned potential": 24, "by DFT, until clearly higher": 1}, "in_PBE0-D3(BJ)": {"bonds_to_the_centre": [{"ligand": "Cl", "count": 2, "distances_Å": {"Zr–Cl": 2.351}, "bond_order": 0.95, "relaxed_force_constant_N_per_m": 220, "ligand's_intrinsic_charge_e": -0.39}, {"ligand": "Cl", "count": 1, "distances_Å": {"Zr–Cl": 2.338}, "bond_order": 1.03, "relaxed_force_constant_N_per_m": 229, "ligand's_intrinsic_charge_e": -0.35}, {"ligand": "NHtBu", "count": 1, "distances_Å": {"Zr–N": 1.98}, "bond_order": 1.17, "relaxed_force_constant_N_per_m": 343, "ligand's_intrinsic_charge_e": -0.19}], "angles_degrees": {"Cl–Zr–Cl": [110, 112], "Cl–Zr–N": [105, 109]}, "centre's_charge_e": {"intrinsic": 1.31, "Bader": 2.38}, "dipole_moment_D": 3.71, "highest_filled_level_eV": -7.69, "orbital_gap_eV": 5.65, "zero_point_energy_kJ_per_mol": 370.7, "entropy_at_298_K_J_per_mol_K": 488, "strongest_harmonic_infrared_bands_[cm⁻¹,km/mol]": [[411, 101], [419, 61], [552, 69], [1243, 144], [3135, 62]], "atoms_Å": "Zr 0.000 0.000 0.000; Cl -0.942 0.444 -2.108; Cl -1.058 1.319 1.633; Cl 2.319 0.297 -0.002; C -1.443 -3.412 1.949; C -1.452 -2.768 0.567; C -1.424 -3.839 -0.519; C -2.693 -1.899 0.407; N -0.269 -1.914 0.428; H -0.551 -4.028 2.084; H -2.317 -4.053 2.081; H -1.453 -2.647 2.727; H -0.528 -4.459 -0.428; H -2.295 -4.493 -0.439; H -1.423 -3.379 -1.508; H -2.735 -1.127 1.178; H -3.595 -2.506 0.496; H -2.716 -1.423 -0.577; H 0.583 -2.453 0.562"}}, {"species": "ZrCl3(NH2)", "name": "amidotrichlorozirconium", "formula": "H2Cl3NZr", "spin": "singlet", "starts_relaxed": {"by the learned potential": 24, "by DFT, until clearly higher": 3}, "in_PBE0-D3(BJ)": {"bonds_to_the_centre": [{"ligand": "Cl", "count": 3, "distances_Å": {"Zr–Cl": 2.336}, "bond_order": 1.02, "relaxed_force_constant_N_per_m": 224, "ligand's_intrinsic_charge_e": -0.36}, {"ligand": "NH2", "count": 1, "distances_Å": {"Zr–N": 1.989}, "bond_order": 1.16, "relaxed_force_constant_N_per_m": 350, "ligand's_intrinsic_charge_e": -0.26}], "angles_degrees": {"Cl–Zr–Cl": [109, 110, 115], "Cl–Zr–N": [107, 109]}, "centre's_charge_e": {"intrinsic": 1.34, "Bader": 2.4}, "dipole_moment_D": 2.8, "highest_filled_level_eV": -8.43, "orbital_gap_eV": 6.22, "zero_point_energy_kJ_per_mol": 72.8, "entropy_at_298_K_J_per_mol_K": 394, "strongest_harmonic_infrared_bands_[cm⁻¹,km/mol]": [[406, 135], [472, 213], [488, 73], [671, 121], [3554, 91]], "atoms_Å": "Zr 0.000 0.000 0.000; Cl 0.424 -2.231 -0.545; Cl -0.817 1.295 -1.764; Cl 1.948 0.984 0.854; N -1.391 -0.005 1.421; H -1.536 -0.750 2.090; H -2.056 0.737 1.597"}}, {"species": "Me2C=CH2", "name": "isobutene", "formula": "C4H8", "smiles": "C=C(C)C", "spin": "singlet"}], "run_times": ["search over shapes, conformers and spins, with the learned potential OrbMol-v2, 3 runs (7 to 19 atoms): 18 to 117 s each on 4 vCPUs (AMD EPYC, Intel Xeon).", "PBE0-D3(BJ) relaxations and vibrations, in the DFT code (19 atoms): 331 s on 8 vCPUs (AMD EPYC).", "single points in four functionals, with PBE0's charges and bond orders, in the DFT code, 2 runs (19 atoms): 161 to 186 s each on 8 vCPUs (AMD EPYC).", "PBE0-D3(BJ) relaxations and vibrations, in the DFT code, 2 runs (7 to 12 atoms): 16 to 273 s each on 4 vCPUs (AMD EPYC).", "single points in four functionals, with PBE0's charges and bond orders, in the DFT code, 2 runs (7 to 12 atoms): 53 to 62 s each on 4 vCPUs (AMD EPYC).", "PBE0 single points without and with spin–orbit coupling, in the DFT code, 2 runs (19 atoms): 21 to 34 s each on 8 vCPUs (AMD EPYC).", "CCSD(T) in a triple-zeta basis, and MP2 in a quadruple-zeta one, in the DFT code, 2 runs (19 atoms): 524 to 620 s each on 32 vCPUs (AMD EPYC).", "PBE0 single points without and with spin–orbit coupling, in the DFT code, 2 runs (7 to 12 atoms): 4 to 7 s each on 4 vCPUs (AMD EPYC).", "CCSD(T) in a triple-zeta basis, and MP2 in a quadruple-zeta one, in the DFT code (7 atoms): 28 s on 16 vCPUs (AMD EPYC).", "CCSD(T) in a triple-zeta basis, and MP2 in a quadruple-zeta one, in the DFT code (12 atoms): 16 s on 8 vCPUs (AMD EPYC).", "search for the saddle point, with the learned potential OrbMol-v2 (19 atoms): 308 s on 4 vCPUs (AMD EPYC).", "PBE0-D3(BJ) saddle search and vibrations, in the DFT code (19 atoms): 1,203 s on 8 vCPUs (AMD EPYC)."]}